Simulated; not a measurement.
{"formula": "CsLiSO4", "space_group": "Pnma", "property": "the elastic constants, and the bulk, shear and Young's moduli, in a hybrid", "method": {"name": "small strains in a hybrid, starting from the crystal as relaxed in HSEsol", "program": "dft", "run_in": "HSEsol", "in_general": "The crystal is strained slightly along each independent direction, in the hybrid that relaxed it and its own magnetic order. Each cell's atoms are relaxed on a coarse k-mesh, and r²SCAN's change of stress on a fine one corrects for that, except in a magnetic or correlated insulator, or where a strain nearly closes r²SCAN's gap. The moduli are Hill's means at 0 K. The DFT code relaxes the crystal and each strained cell's atoms, and gives the stresses. Our own scripts combine them and fit the constants."}, "values": {"bulk_modulus_in_GPa": null, "shear_modulus_in_GPa": null, "Young's_modulus_in_GPa": null}, "structure": {"cell": {"a": 8.629, "b": 5.413, "c": 9.498}, "sites": [["Cs", "4c", 0.0069, 0.25, 0.2147], ["Li", "4c", 0.3237, 0.25, 0.9145], ["S", "4c", 0.2115, 0.25, 0.5775], ["O", "4c", 0.0423, 0.25, 0.582], ["O", "4c", 0.2741, 0.25, 0.721], ["O", "8d", 0.2322, 0.5291, 0.0029]], "relaxed_in": "HSEsol", "starting_structure": "a measured one from the Crystallography Open Database"}, "notes_on_the_results": {"notes": ["There are no elastic constants in HSEsol. The strained cells are first relaxed in r²SCAN, from the hybrid's structure. There a strain of about 1% moves atoms by up to 0.31 Å, too far for the stresses to be taken as linear in it. So in that functional, and at that lattice, the crystal is very soft along that motion, or unstable."]}, "run_times": {"this_calculation": ["r²SCAN relaxation in a fixed cell for the elastic constants, 7 runs (28 atoms, 54 k-points): from 37 s (8 steps) to 2.9 min (11 steps) on 16 vCPUs, summing to 10 min."]}}